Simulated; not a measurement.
{"formula": "Ti8CN7", "space_group": "Fm-3m", "property": "dilute substitutional solute", "of": {"solute": "Hf", "on_the_site_of": "Ti"}, "method": {"name": "r²SCAN supercell, relaxed in a fixed cell and corrected for its strain", "program": "dft", "known_error": "In pure non-magnetic metals, plain r²SCAN missed 22 measured heats of solution by 0.13 eV on average and up to 0.5, 32 changes of volume by 0.6 Å³ and up to 3.8, with transition metals' the worst, and 18 bindings with a vacancy by 0.07 eV and up to 0.2, and all three heats at saturation were 0.3 to 0.7 eV too high; no compound was checked."}, "notes": ["One atom of Hf took the place of one of Ti in a supercell of 96 atoms that repeats every 10.4 Å, and the atoms were relaxed in the fixed cell. Each of two unlike sites was calculated.", "No site between the atoms was calculated. Each relaxation kept its starting symmetry, so a lower form with less would have been missed. Zero-point motion and the entropy of vibrations are left out.", "An element's sites are numbered in the order in which the structure lists them."], "structure": {"cell": {"a": 8.488}, "sites": [["Ti", "8c", 0.25, 0.25, 0.25], ["Ti", "24e", 0.2475, 0, 0], ["C", "4a", 0, 0, 0], ["N", "4b", 0.5, 0.5, 0.5], ["N", "24d", 0, 0.25, 0.25]], "relaxed_in": "r²SCAN", "starting_structure": "an ordered model of a disordered alloy, made by putting other elements into a structure from the Materials Project or the Crystallography Open Database and relaxing it with the learned potential PET-OMat"}, "values": {"replaces": "Ti", "site": ["Ti", "8c", 0.25, 0.25, 0.25], "heat_of_solution_from_its_element_eV": -1.99, "chemical_potential_of_the_replaced_atom_for_that_heat_from_its_element_eV": -2.24, "heat_of_solution_at_saturation_eV": 0.32, "change_of_volume_Å3_per_solute_atom": 5.0}, "ground_state": {"method": "r²SCAN", "program": "dft", "energy_above_hull_meV_per_atom": 1, "magnetic_order": "none"}, "notes_on_the_results": {"notes": ["Its heat of solution on Ti1 is −1.99 eV, counted from hcp Hf (space group P6_3/mmc), so dissolving it gives off heat. That is for the growth of the host that favours the solute most, with a chemical potential, counted from the element at 0 K, of −2.24 eV for Ti, in equilibrium with elemental C and solid TiN from the Materials Project. It would be −1.89 eV on Ti2. At saturation the heat on Ti1 is 0.32 eV, with chemical potentials, counted from the elements at 0 K, of −1.04 eV for Hf and −0.97 eV for Ti, in equilibrium with solid TiN from the Materials Project and solid Hf₂CN from our own calculations. That heat depends on how stable solid Hf₂CN really is, for which only a predicted structure was used. The higher that is, the less dissolves there. The other elements' sites weren't calculated, and may be cheaper.", "Relaxing moves the nearest atoms: 6 N by 0.04 Å outwards on average. By the cell's stress and the host's bulk modulus, each atom of Hf would swell the crystal by 5.0 Å³, or 52% of a mean atom's volume. For the fixed cell's strain, 0.02 eV has been taken off its energy there. No moment was put on the solute."]}, "run_times": {"this_property": ["Choice of a supercell: 4 s on 16 vCPUs (Intel Xeon).", "r²SCAN single point, 3 runs (16 atoms, 1,080 k-points): 45 to 64 s each on 4 vCPUs (AMD EPYC), summing to 2.8 min.", "r²SCAN single point, 4 runs (96 atoms): from 2.4 min (3×3×3 k-mesh, spin-polarised) to 5.9 min (180 k-points) on 16 vCPUs (AMD EPYC), summing to 17 min.", "r²SCAN relaxation in a fixed cell, 4 runs (96 atoms, 3×3×3 k-mesh): from 82 s (4 steps) to 2.1 min (5 steps) on 16 vCPUs (AMD EPYC), summing to 6.9 min.", "Together these used 6.4 vCPU-hours.", "Its runs, timed or not, include those on the perfect crystal, but not any shared ones behind its elements' energies and its competing phases."]}}